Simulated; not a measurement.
{"formula": "HgMnF2", "space_group": "R-3m", "property": "plasma frequency and Fermi velocity", "method": {"name": "r²SCAN+U+rVV10 (U = 1.7 eV on Mn)", "program": "The DFT code and BoltzTraP2 26.3.1", "known_error": "In our tests on 28 metals, its plasma frequencies missed the measured ones by 13% in the median and were mostly too high, most of all in the magnets Fe and FeSn, at 1.7 and 2.6 times the measured."}, "notes": ["These figures depend on the U, and this method can leave a real Mott insulator metallic.", "These are the figures of the magnetic order that is given, and can change much with that order.", "The remaining notes are on the crystal's structure and ground state.", "r²SCAN+U+rVV10 can choose the wrong magnetic order, or give one to a crystal that really has none."], "caution": "Some of these results are doubtful; see the notes after them.", "values": {"plasma_frequency_eV": null, "rms_fermi_velocity_1e5_m_per_s": null, "resistivity_times_mean_free_path_1e-16_ohm_m2": null, "spin_polarisation_of_current_percent": null}, "structure": {"cell": {"a": 3.309, "c": 24.287}, "sites": [["Hg", "3a", 0, 0, 0], ["Mn", "3b", 0, 0, 0.5], ["F", "6c", 0, 0, 0.1279]], "relaxed_in": "r²SCAN+U+rVV10 (U = 1.7 eV on Mn)", "starting_structure": "a calculated one from the Alexandria database"}, "ground_state": {"method": "r²SCAN+U+rVV10", "program": "dft", "energy_above_hull_meV_per_atom": 156, "magnetic_order": "ferromagnetic", "kind_of_order_is_decided_in_this_method": false}, "notes_on_the_results": {"notes": ["BoltzTraP2 interpolated the bands from 713 irreducible k-points. The sums over the Fermi surface are at 300 K, without spin–orbit coupling. The plasma frequency is Drude's, unscreened. All electrons are taken to have one mean free path λ, which isn't calculated. Correlations that make electrons heavier are left out. The figures below failed a check, so they are only a guide, and aren't given as values.", "The plasma frequency is 0.23 eV in the ab plane and 0.17 along c, with a root mean square of 0.21. The root-mean-square velocity is 1.90 × 10⁵ m/s.", "The resistivity times λ is 1900 × 10⁻¹⁶ Ω m² in the ab plane and 4200 along c, with a harmonic mean of 2300. A product of over 999 isn't given as a value, since it is only rough, and the k-mesh's noise can make it far too low.", "The mean plasma frequency is 0.19 eV for the majority spin and 0.09 eV for the minority spin, which add in squares. In these sums the two spins have 0.01 and 0.00 states per eV and atom. With one relaxation time, the current's spin polarisation is 60%, in favour of the majority spin.", "With under 0.02 states per eV and atom at the Fermi level the sums are unsure, since the k-meshes may miss or misjudge such small pockets of carriers. The valence and conduction bands overlap by next to nothing, if at all, so the number of carriers depends strongly on the temperature.", "A plasma frequency under 0.2 eV may be mostly the k-mesh's noise.", "The remaining notes are on the crystal's structure and ground state.", "The crystal's strongest bonds, judged by their lengths, formed layers before its relaxation, and now form a three-dimensional network.", "The magnetic order is undecided, since the lowest states are too close to rank with confidence.", "The gap depends on the order: in r²SCAN+U+rVV10 and on the same k-points, another state, with opposed spins and no net moment, has a gap of 0.26 eV.", "The crystal comes out as a metal with its U, which suits insulators: a U favours moments, and an order of charges or orbitals that would open a gap can be missed."]}, "run_times": {"this_property": ["r²SCAN+U+rVV10 single point with band energies, 5 runs (4 atoms, 3,200 k-points, spin-polarised): from 14 s (bands at 104 k-points) to 26 s (bands at 713 k-points) on 16 vCPUs (Intel Xeon), summing to 99 s.", "BoltzTraP2, band interpolation and Boltzmann transport, 3 runs (4 atoms, 4 bands): from 6 s (319 irreducible k-points) to 7 s (104 irreducible k-points) on 4 vCPUs (Intel Xeon), summing to 19 s.", "Together these used 28 vCPU-minutes."]}}